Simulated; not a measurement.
{"material": "HfZn₂ on GaN(0001)", "family": "contacts to nitride semiconductors", "design": {"semiconductor": "GaN", "face": "(0001)", "contact": "HfZn2"}, "name": "HfZn₂ on GaN(0001)", "semiconductor": "GaN", "semiconductor_face": "(0001)", "contact": "HfZn2", "contact_structure": "relaxed from COD 7221109", "contact_space_group": "Fd-3m", "spin": "none, so any magnetic order is left out", "terminating_element": null, "segregated_element": null, "method": "Periodic cells of alternating semiconductor and contact, each with two interfaces and its own orientation of the contact, which takes the strain. The learned potential PET-MAD chose each cell's endings and arrangement. Our DFT code then relaxed all but the semiconductor's middle in r²SCAN (PAW, 480 eV). A barrier joins r²SCAN's Fermi level to the bulk's HSE06 band edges through the electrostatic potential in that middle, with spin–orbit coupling in the valence edge. It is the named face's, and the interface energy is the mean of that face's and the opposite one's. The interface energy is against the bulk semiconductor and the strained contact, whose strain energy is the learned potential's, at the chemical potentials given, which are in the middle of any range that is left free, and against the pure element for any added atoms. That with no reservoir has each cell at the potentials that favour it least, of those that the two crystals allow. A relaxation has settled once its forces are under 0.12 eV/Å and the next step promises under 0.03 eV, or once they are under 0.35 eV/Å and two steps have gained under 0.03 eV.", "check_against_measurements": {"summary": "This method failed its comparison with measurements on such contacts. Against published electron barriers of 13 contacts on GaN and AlN, it was 1.16 eV off (root mean square), though studies of n-type and p-type layers differ by more than that among themselves. Within one study, the difference between two contacts was 1.00 eV off, which is worse than the 0.42 eV of predicting none. AlGaN₂, BN, most compounds and interface energies are unchecked. That comparison came before the search was made to favour stoichiometric faces, and a rerun of most of its cases was still worse than predicting none. The calculated gaps of GaN and AlN are 3.15 and 5.61 eV, against a measured 3.43 (Liu et al., MRS Proceedings) and 6.02 (Physical Review B 82, 075208, 2010). So these values are this method's, and aren't known to be a real contact's.", "properties": {}}, "notes": ["on this polar face the barrier is rough, as the potential's slope in the semiconductor's middle is followed in a straight line to the face", "every interface is clean and at 0 K; the search lets the outer 3 to 4 Å of each crystal mix, which for a reactive metal can take up most or all of the contact, as that may be only 11 Å thick", "the search is short and can miss the lowest arrangement, and the barriers have no image lowering or band bending", "the k-mesh is shifted to leave out the zone's centre, so states at a band's very edge aren't sampled; a negative barrier means that the Fermi level lies in the band, and its size is rough", "VASP supplied the band edges' small steps from the k-mesh to the true extrema, and the spin–orbit shift", "in choosing the cells, any more or less N than a stoichiometric face has was priced at whichever end of the semiconductor's range of chemical potentials favours it least", "the search could add or remove outer atoms, so the element that meets the contact needn't be the one that usually ends this face"], "caution": "Some of these results are doubtful; see the notes after them.", "electron_barrier_eV": 0.42, "hole_barrier_eV": 2.73, "hse06_band_gap_eV": 3.15, "interface_energy_J_per_m2": 0.09, "interface_energy_with_no_reservoir_J_per_m2": 0.91, "values_are": "means over the cells", "cells_without_a_result": 0, "barrier_standard_error_eV": 0.27, "barrier_standard_error_is": "from the 0.27 eV by which such a contact's cells usually scatter", "chemical_potentials_against_the_elements_eV": {"Ga": -0.65, "N": -0.65, "Hf": -0.38, "Zn": -0.19}, "cells": [{"contact_face": "(111)", "contact_strains_percent": [-5.4, -5.4], "area_angstrom2": 61.6, "formula": "Ga56Hf22N63Zn35", "electron_barrier_eV": 0.42, "hole_barrier_eV": 2.73, "interface_energy_J_per_m2": 0.09, "rough_electron_barrier_at_the_opposite_face_eV": 0.11, "depth_of_the_deepest_atom_whose_bonding_differs_from_the_bulks_angstrom": 5.5, "k_mesh": [4, 4, 1], "largest_force_eV_per_angstrom": 0.051, "relaxation_settled": true, "thickest_mixed_layer_angstrom": 2.4, "contact_atoms": 57, "contact_atoms_over_3.6_angstrom_from_the_semiconductors": 31, "structure_from_the_learned_potential": {"lattice_angstrom": [[-1.594, 8.284, 0.0], [-6.377, -5.523, 0.0], [3.146, 1.252, 37.648]], "species": ["Hf", "Hf", "Hf", "Zn", "Zn", "Zn", "Zn", "Zn", "Zn", "Zn", "Zn", "Zn", "Ga", "Hf", "Hf", "N", "N", "N", "N", "N", "N", "N", "Hf", "Ga", "Ga", "Ga", "Ga", "Ga", "Ga", "N", "N", "N", "N", "N", "N", "N", "Ga", "Ga", "Ga", "Ga", "Ga", "Ga", "Ga", "N", "N", "N", "N", "N", "N", "N", "Ga", "Ga", "Ga", "Ga", "Ga", "Ga", "Ga", "N", "N", "N", "N", "N", "N", "N", "Ga", "Ga", "Ga", "Ga", "Ga", "Ga", "Ga", "N", "N", "N", "N", "N", "N", "N", "Ga", "Ga", "Ga", "Ga", "Ga", "Ga", "Ga", "N", "N", "N", "N", "N", "N", "N", "Ga", "Ga", "Ga", "Ga", "Ga", "Ga", "Ga", "N", "N", "N", "N", "N", "N", "N", "Ga", "Ga", "Ga", "Ga", "Ga", "Ga", "Ga", "Ga", "Ga", "N", "Ga", "N", "Ga", "N", "N", "N", "N", "Ga", "Ga", "N", "Ga", "Hf", "Hf", "N", "N", "N", "Hf", "N", "N", "Zn", "N", "N", "Hf", "Hf", "Hf", "Hf", "Zn", "Zn", "Zn", "Zn", "Zn", "Zn", "Zn", "Zn", "Zn", "Zn", "Hf", "Hf", "Hf", "Zn", "Zn", "Zn", "Hf", "Hf", "Hf", "Zn", "Zn", "Zn", "Zn", "Zn", "Zn", "Zn", "Zn", "Zn", "Hf", "Hf", "Hf", "Zn", "Zn", "Zn"], "cartesian_positions_angstrom": [[-6.352, -0.016, -15.6], [-4.754, 4.589, -15.482], [-1.568, 0.906, -15.485], [-4.734, -1.853, -14.074], [-1.573, 7.366, -14.067], [-5.562, 2.316, -14.063], [-3.93, 0.446, -14.059], [-2.366, -1.399, -14.024], [-0.782, 3.189, -14.028], [-5.558, -4.156, -14.016], [-3.159, 2.748, -13.994], [-2.377, 5.028, -13.988], [-6.306, 0.022, -12.872], [-4.812, 4.603, -12.186], [-1.572, 0.839, -12.115], [-6.261, 0.061, -10.891], [-1.567, 2.561, -10.837], [-3.088, 0.068, -10.795], [-0.094, 0.01, -10.789], [-3.38, 5.484, -10.728], [-4.649, -2.824, -10.717], [-4.791, 2.942, -10.714], [-1.602, 4.544, -10.319], [-6.383, 1.925, -10.229], [-4.669, -0.926, -10.232], [-3.302, 1.874, -10.054], [-6.252, -3.684, -10.044], [-1.617, -0.988, -9.999], [-4.82, 4.61, -9.653], [-6.378, 1.85, -8.218], [-4.767, -0.915, -8.219], [-1.594, 4.594, -8.209], [-3.209, 1.846, -8.124], [-6.358, -3.671, -8.118], [-1.587, -0.94, -8.089], [-4.783, 4.608, -7.835], [-6.352, 0.014, -7.536], [-7.948, 2.76, -7.474], [-1.6, 2.749, -7.476], [-3.197, -0.007, -7.473], [-4.809, 2.705, -7.398], [-4.823, -2.697, -7.394], [-3.133, 5.532, -7.379], [-4.798, -2.739, -5.48], [-6.374, 0.001, -5.576], [-3.188, -0.002, -5.533], [-4.791, 2.74, -5.482], [0.006, 0.002, -5.534], [-1.596, 2.761, -5.54], [-3.164, 5.525, -5.473], [-6.382, -3.683, -4.858], [-1.572, 4.597, -4.86], [-4.786, -0.9, -4.856], [-6.388, 1.828, -4.857], [-1.59, -0.91, -4.858], [-3.183, 1.836, -4.858], [-4.784, 4.602, -4.861], [-6.377, -3.682, -2.917], [-1.594, 4.602, -2.917], [-4.783, -0.92, -2.917], [-6.377, 1.841, -2.917], [-1.594, -0.92, -2.917], [-3.188, 1.841, -2.917], [-4.783, 4.602, -2.917], [-4.783, -2.761, -2.277], [-6.377, 0.0, -2.277], [-3.188, 0.0, -2.277], [-4.783, 2.761, -2.277], [0.0, 0.0, -2.277], [-1.594, 2.761, -2.277], [-3.188, 5.522, -2.277], [-4.783, -2.761, -0.32], [-6.377, 0.0, -0.32], [-3.188, 0.0, -0.32], [-4.783, 2.761, -0.32], [0.0, 0.0, -0.32], [-1.594, 2.761, -0.32], [-3.188, 5.522, -0.32], [-6.377, -3.682, 0.32], [-1.594, 4.602, 0.32], [-4.783, -0.92, 0.32], [-6.377, 1.841, 0.32], [-1.594, -0.92, 0.32], [-3.188, 1.841, 0.32], [-4.783, 4.602, 0.32], [-6.377, -3.682, 2.277], [-1.594, 4.602, 2.277], [-4.783, -0.92, 2.277], [-6.377, 1.841, 2.277], [-1.594, -0.92, 2.277], [-3.188, 1.841, 2.277], [-4.783, 4.602, 2.277], [-4.783, -2.761, 2.917], [-6.377, 0.0, 2.917], [-3.188, 0.0, 2.917], [-4.783, 2.761, 2.917], [0.0, 0.0, 2.917], [-1.594, 2.761, 2.917], [-3.188, 5.522, 2.917], [-4.81, -2.699, 4.917], [-6.373, 0.033, 4.949], [-3.191, 0.036, 5.029], [-4.795, 2.724, 4.85], [0.02, -0.058, 4.83], [-1.612, 2.74, 4.822], [-3.176, 5.495, 4.901], [-6.426, -3.697, 5.511], [-1.546, 4.544, 5.632], [-4.813, -0.863, 5.564], [-6.363, 1.865, 5.616], [-1.591, -0.944, 5.196], [-3.178, 1.944, 5.627], [-4.813, 4.602, 5.548], [-1.671, 9.024, 7.635], [-4.834, 3.567, 7.668], [-3.218, 2.359, 7.632], [-4.95, -2.108, 8.577], [-6.439, 2.301, 7.652], [-1.638, 3.634, 7.89], [-4.876, -0.336, 8.033], [-6.543, -3.044, 8.86], [-4.952, 5.183, 8.959], [-1.496, -0.174, 8.706], [-3.298, 0.714, 8.644], [-6.424, 0.739, 8.798], [-1.709, 5.214, 9.124], [-3.316, 6.279, 9.199], [-0.941, 1.276, 10.33], [-5.27, 4.769, 10.98], [-3.072, 1.048, 10.62], [-6.336, 0.929, 10.939], [-3.456, 5.944, 11.288], [-1.578, 5.168, 11.22], [-1.302, 3.135, 11.595], [-7.213, 3.881, 11.624], [-4.628, 0.11, 11.496], [-4.55, 3.25, 12.077], [-4.459, -1.816, 11.859], [-2.948, 2.124, 12.392], [-6.189, 2.225, 12.622], [-6.038, -2.615, 12.824], [-2.674, -1.394, 12.97], [-0.717, 0.35, 12.969], [-4.374, 0.512, 14.34], [-2.7, 4.898, 14.731], [-6.69, -0.192, 14.578], [-5.115, 4.543, 14.755], [-1.894, 7.189, 14.876], [-1.962, 0.824, 14.982], [-5.855, -4.309, 15.064], [-3.556, 2.694, 15.172], [-4.966, -1.767, 15.208], [-5.903, 2.092, 16.428], [-1.064, 3.141, 16.344], [-2.61, -1.52, 16.461], [-3.234, 1.204, 17.111], [-4.768, -3.371, 17.106], [-1.599, 5.808, 17.003], [-0.551, 0.35, 17.656], [-3.74, 3.975, 17.69], [-5.323, -0.606, 17.741], [-2.139, 2.162, 19.277], [-3.73, -2.446, 19.289], [-6.929, 1.244, 19.244], [-4.533, 1.699, 19.299], [-6.126, -2.903, 19.27], [-2.937, 6.305, 19.23], [-2.931, -0.139, 19.29], [-6.128, 3.537, 19.27], [-1.348, 4.461, 19.257], [-0.538, 0.316, 20.841], [-3.735, 4.006, 20.845], [-5.335, -0.609, 20.856], [-5.874, 2.149, 21.455], [-1.073, 3.088, 21.445], [-2.666, -1.533, 21.447]]}, "structure_relaxed_in_r2scan": {"lattice_angstrom": [[-1.594, 8.284, 0.0], [-6.377, -5.523, 0.0], [3.086, 1.195, 37.686]], "species": ["Hf", "Hf", "Hf", "Zn", "Zn", "Zn", "Zn", "Zn", "Zn", "Zn", "Zn", "Zn", "Ga", "Hf", "Hf", "N", "N", "N", "N", "N", "N", "N", "Hf", "Ga", "Ga", "Ga", "Ga", "Ga", "Ga", "N", "N", "N", "N", "N", "N", "N", "Ga", "Ga", "Ga", "Ga", "Ga", "Ga", "Ga", "N", "N", "N", "N", "N", "N", "N", "Ga", "Ga", "Ga", "Ga", "Ga", "Ga", "Ga", "N", "N", "N", "N", "N", "N", "N", "Ga", "Ga", "Ga", "Ga", "Ga", "Ga", "Ga", "N", "N", "N", "N", "N", "N", "N", "Ga", "Ga", "Ga", "Ga", "Ga", "Ga", "Ga", "N", "N", "N", "N", "N", "N", "N", "Ga", "Ga", "Ga", "Ga", "Ga", "Ga", "Ga", "N", "N", "N", "N", "N", "N", "N", "Ga", "Ga", "Ga", "Ga", "Ga", "Ga", "Ga", "Ga", "Ga", "N", "Ga", "N", "Ga", "N", "N", "N", "N", "Ga", "Ga", "N", "Ga", "Hf", "Hf", "N", "N", "N", "Hf", "N", "N", "Zn", "N", "N", "Hf", "Hf", "Hf", "Hf", "Zn", "Zn", "Zn", "Zn", "Zn", "Zn", "Zn", "Zn", "Zn", "Zn", "Hf", "Hf", "Hf", "Zn", "Zn", "Zn", "Hf", "Hf", "Hf", "Zn", "Zn", "Zn", "Zn", "Zn", "Zn", "Zn", "Zn", "Zn", "Hf", "Hf", "Hf", "Zn", "Zn", "Zn"], "cartesian_positions_angstrom": [[-6.32, 0.015, -15.61], [-4.748, 4.616, -15.516], [-1.559, 0.914, -15.463], [-4.731, -1.844, -14.006], [-1.558, 7.377, -13.999], [-5.551, 2.333, -14.042], [-3.918, 0.458, -13.986], [-2.366, -1.393, -14.006], [-0.785, 3.224, -14.008], [-5.562, -4.146, -13.987], [-3.152, 2.778, -13.928], [-2.368, 5.047, -13.783], [-6.3, 0.037, -12.85], [-4.831, 4.612, -12.25], [-1.572, 0.819, -12.14], [-6.251, 0.062, -10.852], [-1.57, 2.522, -10.775], [-3.09, 0.063, -10.751], [-0.096, -0.005, -10.734], [-3.42, 5.497, -10.644], [-4.668, -2.828, -10.667], [-4.794, 2.948, -10.668], [-1.635, 4.535, -10.487], [-6.376, 1.923, -10.229], [-4.671, -0.936, -10.23], [-3.307, 1.866, -10.047], [-6.265, -3.696, -10.024], [-1.624, -0.988, -9.976], [-4.833, 4.611, -9.655], [-6.383, 1.849, -8.188], [-4.767, -0.917, -8.187], [-1.6, 4.592, -8.265], [-3.21, 1.845, -8.095], [-6.361, -3.675, -8.08], [-1.592, -0.936, -8.05], [-4.785, 4.601, -7.822], [-6.376, -0.001, -7.568], [-7.953, 2.758, -7.472], [-1.601, 2.77, -7.504], [-3.201, -0.005, -7.47], [-4.813, 2.704, -7.403], [-4.816, -2.703, -7.398], [-3.123, 5.515, -7.409], [-4.796, -2.742, -5.467], [-6.381, -0.003, -5.571], [-3.19, -0.002, -5.514], [-4.793, 2.74, -5.47], [0.004, 0.002, -5.514], [-1.598, 2.766, -5.536], [-3.164, 5.52, -5.475], [-6.386, -3.681, -4.869], [-1.575, 4.596, -4.868], [-4.792, -0.901, -4.866], [-6.39, 1.824, -4.867], [-1.591, -0.916, -4.868], [-3.183, 1.838, -4.868], [-4.783, 4.601, -4.873], [-6.377, -3.682, -2.917], [-1.594, 4.602, -2.917], [-4.783, -0.92, -2.917], [-6.377, 1.841, -2.917], [-1.594, -0.92, -2.917], [-3.188, 1.841, -2.917], [-4.783, 4.602, -2.917], [-4.783, -2.761, -2.277], [-6.377, 0.0, -2.277], [-3.188, 0.0, -2.277], [-4.783, 2.761, -2.277], [0.0, 0.0, -2.277], [-1.594, 2.761, -2.277], [-3.188, 5.522, -2.277], [-4.783, -2.761, -0.32], [-6.377, 0.0, -0.32], [-3.188, 0.0, -0.32], [-4.783, 2.761, -0.32], [0.0, 0.0, -0.32], [-1.594, 2.761, -0.32], [-3.188, 5.522, -0.32], [-6.377, -3.682, 0.32], [-1.594, 4.602, 0.32], [-4.783, -0.92, 0.32], [-6.377, 1.841, 0.32], [-1.594, -0.92, 0.32], [-3.188, 1.841, 0.32], [-4.783, 4.602, 0.32], [-6.377, -3.682, 2.277], [-1.594, 4.602, 2.277], [-4.783, -0.92, 2.277], [-6.377, 1.841, 2.277], [-1.594, -0.92, 2.277], [-3.188, 1.841, 2.277], [-4.783, 4.602, 2.277], [-4.783, -2.761, 2.917], [-6.377, 0.0, 2.917], [-3.188, 0.0, 2.917], [-4.783, 2.761, 2.917], [0.0, 0.0, 2.917], [-1.594, 2.761, 2.917], [-3.188, 5.522, 2.917], [-4.809, -2.683, 4.912], [-6.366, 0.037, 4.93], [-3.19, 0.045, 4.998], [-4.787, 2.734, 4.824], [0.028, -0.054, 4.812], [-1.598, 2.746, 4.804], [-3.169, 5.511, 4.891], [-6.416, -3.693, 5.516], [-1.538, 4.552, 5.624], [-4.809, -0.836, 5.65], [-6.351, 1.871, 5.597], [-1.587, -0.925, 5.23], [-3.173, 1.958, 5.602], [-4.815, 4.614, 5.554], [-1.645, 8.984, 7.617], [-4.812, 3.552, 7.659], [-3.202, 2.36, 7.575], [-4.902, -2.142, 8.548], [-6.403, 2.288, 7.609], [-1.62, 3.624, 7.884], [-4.83, -0.378, 7.905], [-6.531, -3.052, 8.768], [-4.922, 5.13, 8.931], [-1.477, -0.21, 8.634], [-3.269, 0.702, 8.587], [-6.394, 0.725, 8.793], [-1.661, 5.17, 9.093], [-3.275, 6.239, 9.207], [-0.926, 1.29, 10.283], [-5.237, 4.712, 10.956], [-3.065, 1.124, 10.494], [-6.281, 0.923, 10.812], [-3.415, 5.9, 11.24], [-1.517, 5.156, 11.234], [-1.28, 3.12, 11.547], [-7.208, 3.867, 11.564], [-4.597, 0.078, 11.483], [-4.546, 3.24, 12.129], [-4.408, -1.866, 11.78], [-2.947, 2.094, 12.309], [-6.173, 2.15, 12.578], [-5.998, -2.615, 12.77], [-2.642, -1.459, 12.935], [-0.715, 0.331, 12.89], [-4.398, 0.47, 14.201], [-2.78, 4.875, 14.762], [-6.766, -0.242, 14.347], [-5.188, 4.532, 14.712], [-1.907, 7.143, 14.803], [-1.992, 0.778, 14.941], [-5.9, -4.348, 15.015], [-3.627, 2.635, 15.125], [-5.038, -1.733, 15.2], [-5.938, 1.975, 16.384], [-1.133, 3.161, 16.288], [-2.65, -1.529, 16.394], [-3.262, 1.166, 17.105], [-4.807, -3.408, 17.086], [-1.656, 5.787, 16.999], [-0.577, 0.361, 17.65], [-3.831, 3.919, 17.68], [-5.353, -0.706, 17.79], [-2.195, 2.13, 19.313], [-3.777, -2.497, 19.338], [-6.965, 1.196, 19.249], [-4.583, 1.647, 19.342], [-6.171, -2.952, 19.305], [-2.987, 6.27, 19.245], [-2.967, -0.179, 19.32], [-6.171, 3.491, 19.283], [-1.402, 4.422, 19.275], [-0.567, 0.269, 20.85], [-3.786, 3.966, 20.873], [-5.365, -0.646, 20.897], [-5.914, 2.096, 21.549], [-1.114, 3.05, 21.514], [-2.713, -1.574, 21.515]]}}], "notes_on_the_results": {"notes": ["in cell 1 one or more of the contact's atoms have at least four N neighbours, as in their nitride, which the mixed layer's thickness can miss; the barrier is that of this reacted interface", "in cell 1 the two interfaces together hold much more N than the semiconductor's formula gives, as the search could add and remove atoms; a real contact with less N to draw on could have another barrier", "in its cell the two crystals have mixed, so the interface isn't abrupt: the barrier there is that of the mixed layer found, and not of the contact's own crystal and face, and the interface energy includes the heat of that reaction, as far as this thin cell and short search let it go", "the search could add or remove atoms at the chemical potentials given, as if from a reservoir, and the interface energy includes what that gained; had the two crystals been their only source, with pure elements left over, the same cells would give 0.91 J/m², or less if those elements reacted in turn"]}, "run_times": ["structure search with the learned potential PET-MAD (176 atoms): 1,005 s on 16 vCPUs (AMD EPYC).", "r²SCAN relaxation in our DFT code (176 atoms): 546 s on 16 vCPUs (AMD EPYC).", "r²SCAN single point in our DFT code (176 atoms): 1,399 s on 16 vCPUs (AMD EPYC)."]}